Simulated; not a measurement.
{"formula": "PtSeS", "space_group": "P2_1/m", "property": "band gap under pressure", "method": {"name": "r²SCAN+rVV10, from cells of slightly less and more volume with the shape and atoms relaxed, at 0 K", "program": "dft", "known_error": "In our tests of r²SCAN on nine mostly stiff crystals without moments, the gap's dE/d ln V was on average 1.0 eV from the measured one and its dE/dP 7 meV per GPa, though a soft crystal's error per GPa can be many times that."}, "notes": ["Its molecules, chains or layers are only weakly bound to one another, so the modulus, and any slope per GPa, is rough.", "The slopes leave out spin–orbit coupling, which can change them."], "caution": "The crystal's structure or ground state is in some doubt; see the notes after the results.", "values": {"gap_slope_with_pressure_meV_per_GPa": -339, "gap_slope_with_log_volume_eV": 7.74, "least_direct_gap_slope_with_log_volume_eV": 5.67, "hydrostatic_bulk_modulus_GPa": 22.9}, "structure": {"cell": {"a": 5.269, "b": 3.635, "c": 6.298, "beta": 90.3}, "sites": [["Pt", "2e", 0.0029, 0.25, 0.243], ["Se", "2e", 0.2472, 0.25, 0.5858], ["S", "2e", 0.7664, 0.25, 0.9174]], "relaxed_in": "r²SCAN+rVV10", "starting_structure": "a calculated one from the Alexandria database"}, "ground_state": {"method": "r²SCAN+rVV10", "program": "dft", "energy_above_hull_meV_per_atom": 8, "band_gap_eV": 0.35, "band_gap_with_spin_orbit_eV": 0.39, "magnetic_order": "none"}, "notes_on_the_results": {"notes": ["With 1% less and more volume (steps of 0.01 in ln V), and the shape and atoms relaxed, the pressure changes by +0.24 and −0.22 GPa, which is a bulk modulus of 22.9 GPa. Each 1% of volume changes a by 1.05%, b by −0.03% and c by −0.02%, and the angles too.", "The r²SCAN+rVV10 gap changes by −77 meV when squeezed and by +78 meV when stretched, so dE/d ln V is 7.74 eV and dE/dP is −338.6 meV per GPa.", "The least direct gap changes by −56 meV when squeezed and by +57 meV when stretched, so its dE/d ln V is 5.67 eV and its dE/dP is −247.9 meV per GPa.", "The remaining notes are on the crystal's structure and ground state.", "In r²SCAN+rVV10, a gap as narrow as this crystal's is often half the real one, or less."]}, "run_times": {"this_property": ["r²SCAN+rVV10 relaxation in a fixed cell, 7 runs (6 atoms, 300 k-points): from 6 s (1 step) to 14 s (5 steps) on 16 vCPUs (AMD EPYC), summing to 74 s.", "r²SCAN+rVV10 single point with band energies, 3 runs (6 atoms, 180 k-points, bands at 71 k-points): 13 to 14 s each on 4 vCPUs (AMD EPYC), summing to 41 s.", "Together these used 22 vCPU-minutes."]}}